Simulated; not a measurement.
{"formula": "LaGaI4", "space_group": "C2/m", "property": "orbital make-up of the electronic states", "method": {"name": "r²SCAN+rVV10, with Löwdin's projections of the states", "program": "our DFT code", "known_error": "In our tests on 61 crystals, our DFT code and VASP agreed within 0.05 eV on a centre and 1 point on a share nine times in ten, but another choice of orbitals often changes a share by 10 to 60% of itself, and typically moves a centre by 0.1 eV, or by 0.3 for an early metal's d and 0.7 for a metal's p."}, "notes": ["Our DFT code projects the states on free atoms' orbitals, made orthogonal by Löwdin's method, and our own script averages over energy, so counts and shares are approximate.", "A shell's centre is the mean energy of the middle 80% of its filled states, over all its element's atoms, and its marks are the means around their 10% and 90% points. Its count includes its share of the bonds, so a formally empty shell has one too.", "Energies are from the valence-band top, and states are counted down to −12 eV, or −17 for La 5d, Ga 4s, Ga 4p and I 5p. A shell may have gaps between its marks, so its centre is a mean and needn't be a level. Weight in a distant band can pull a mark far out, and the centre too.", "The shares of the highest filled and the lowest empty state are means over any states that are degenerate with them. Those within 0.3 eV can differ, since a flatter band nearby can outweigh that state.", "The rest of the states lies in shells that aren't named, such as most elements' outer s, or in no orbital, as between the atoms. Most metals' empty p shells aren't projected on, so their neighbours' counts and shares take in part of that weight.", "The d shell of La is wide enough to take in part of the neighbours' states, so its weight in the filled states can be too high.", "The f shell of La is empty in the free atom, so its count is mixed in from other states, and its weight in the filled states depends much on the projection.", "r²SCAN puts the empty f levels of La too low, so their share of the lowest empty states can be too high.", "These states are calculated without spin–orbit coupling, which would split I 5p.", "The remaining notes are on the crystal's structure and ground state.", "The gap of a halide in r²SCAN+rVV10 is typically 25 to 35% too narrow, by our tests."], "structure": {"cell": {"a": 15.832, "b": 4.634, "c": 8.079, "beta": 120.02}, "sites": [["La", "2a", 0, 0, 0], ["Ga", "2d", 0, 0.5, 0.5], ["I", "4i", 0.1263, 0, 0.8043], ["I", "4i", 0.3682, 0, 0.7099]], "relaxed_in": "r²SCAN+rVV10", "starting_structure": "a calculated one from the Alexandria database"}, "values": {"filled_shells": {"La 5d": {"electrons_per_atom": 1.7, "centre_eV": null, "lower_mark_eV": null, "upper_mark_eV": -1.3}, "La 4f": {"electrons_per_atom": 0.2, "centre_eV": -1.87, "lower_mark_eV": -2.8, "upper_mark_eV": -0.8}, "Ga 4s": {"electrons_per_atom": 2.0, "centre_eV": -3.45, "lower_mark_eV": -5.1, "upper_mark_eV": -0.3}, "Ga 4p": {"electrons_per_atom": 1.1, "centre_eV": null, "lower_mark_eV": null, "upper_mark_eV": -1.8}, "I 5p": {"electrons_per_atom": 5.2, "centre_eV": -2.36, "lower_mark_eV": -3.6, "upper_mark_eV": -1.2}}, "shares_within_0.3_eV_of_the_valence_band_top_percent": {"I 5p": 60, "Ga 4s": 33, "La 5d": 4, "La 4f": 1, "the rest": 1}, "shares_within_0.3_eV_of_the_conduction_band_bottom_percent": {"La 5d": 60, "La 4f": 30, "I 5p": 5, "the rest": 5}, "shares_of_the_highest_filled_state_percent": {"I 5p": 63, "Ga 4s": 33, "La 4f": 2, "the rest": 2}, "shares_of_the_lowest_empty_state_percent": {"La 5d": 85, "I 5p": 6, "the rest": 9}}, "ground_state": {"method": "r²SCAN+rVV10", "program": "our DFT code", "energy_above_hull_meV_per_atom": 93, "magnetic_order": "none"}, "notes_on_the_results": {"notes": ["Part of La 5d lies far down, among the s bands, which pull its lower mark down to −10.7 eV, and can pull its centre too, which comes out at −3.35 eV, so neither is given as a value.", "Part of Ga 4p lies far down, among the s bands, which pull its lower mark down to −12.3 eV, and can pull its centre too, which comes out at −3.83 eV, so neither is given as a value."]}, "run_times": {"this_property": ["Our DFT code, r²SCAN+rVV10 single point with density of states (6 atoms, 144 k-points, 1,352-point k-mesh for the density of states): 48 s on 16 vCPUs (Intel Xeon)."]}}